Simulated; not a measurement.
{"formula": "BaLa2Sc2O7", "space_group": "P4_2/mnm", "property": "point defect", "of": {"defect": "Ba vacancy"}, "method": {"name": "r²SCAN supercell at one k-point, searched from several starting structures in PBEsol, corrected for its size, and set against HSE06's band edges", "program": "VASP 6.6.1, with our DFT code for the band edges and the permittivity, and pydefect 0.10.1 for the correction", "known_error": "This sort of defect wasn't checked systematically, but donors' levels deeper than 0.1 eV were 0.4 eV from measured ones on average, and anion vacancies' 0.6 eV; formation energies were 0.5 eV off for Schottky and Frenkel pairs, nearly all in halides, and a like calculation of neutral oxygen vacancies was 0.8 eV off."}, "notes": ["Only the nearest neighbours are listed, so longer bonds may be left out.", "The remaining notes are on the crystal's structure and ground state.", "The gap in r²SCAN is typically 20 to 30% too narrow, by our tests."], "caution": "Some of these results are doubtful; see the notes after them.", "structure": {"cell": {"a": 5.824, "c": 20.663}, "sites": [["Ba", "4f", 0.2418, 0.2418, 0], ["La", "8j", 0.23, 0.23, 0.1836], ["Sc", "8j", 0.2443, 0.2443, 0.4007], ["O", "4e", 0, 0, 0.0942], ["O", "4e", 0, 0, 0.376], ["O", "4g", 0.2813, 0.7187, 0], ["O", "8h", 0, 0.5, 0.11], ["O", "8j", 0.305, 0.305, 0.2921]], "relaxed_in": "r²SCAN", "starting_structure": "a calculated one from the Materials Project"}, "values": {"stable_charges": null, "transition_levels": null, "formation_energy_with_fermi_level_at_valence_band_top_eV": null, "formation_energy_with_fermi_level_in_mid_gap_eV": null}, "ground_state": {"method": "r²SCAN", "program": "our DFT code", "energy_above_hull_meV_per_atom": 0, "magnetic_order": "none"}, "notes_on_the_results": {"notes": ["Charges from +2 to −2 were calculated, in a supercell of 192 atoms whose images lie 11.6 Å apart. There, at one mean-value k-point, away from Γ, VASP relaxed 41 defect structures with PBEsol, and then, with r²SCAN, the best at each charge that the defect held. A relaxation stops, often at its first step in the second functional, once it is predicted to gain under 4 meV more in the first or 8 meV in the second, and that gain is counted. One that runs out of steps may have up to 50 meV left. The size correction (after Kumagai and Oba) uses a static permittivity of 25.", "The band edges are HSE06's, by our DFT code, 5.3 eV apart. Aligned by the mean electrostatic potential, HSE06's valence-band top lies 0.69 eV below r²SCAN's, and its conduction-band bottom 0.38 eV above r²SCAN's, whose gap is 4.26 eV with the supercell's settings. Unless it is said below, a deep level stays put while those edges move, so its depth changes by that edge's shift.", "The defect's levels aren't settled, since at a charge of −2 a run didn't finish or didn't settle.", "The study goes on without counting those runs of the defect, so none of the numbers below is settled. As the Fermi level rises through the gap, the defect's charge goes from +2 to −1, then −2. (+2/−1) isn't settled: at a charge of +1, its electron might trap itself in so polar a crystal, and no distortion that would trap it was calculated. Whatever that state's energy, the charges +2 and 0 cross 0.32 eV above the valence-band top and 5.01 eV below the conduction-band bottom. (−1/−2) lies 0.98 eV above the valence-band top and 4.35 eV below the conduction-band bottom: its hole traps itself on a single O (one with 3 Ba and 2 Sc neighbours). That comes from the closed shell's own orbital, counted from the band edge, which avoids the self-interaction that spreads such a carrier. This level moves with that edge, so HSE06's shift is no part of its depth.", "At a charge of −2, its 12 nearest O (at first 2.78 to 3.33 Å away) move about 0.1 Å outwards. At a charge of +2, one O atom nearby moves 2.0 Å, and then has 2 O at 1.50 Å. At a charge of −1 the defect has the trapped hole. 80% of its orbital is on one O. The O's 2 bonds to Sc, of 2.03 Å, lengthen by 0.20 Å, and its 3 bonds to Ba, of 2.75 to 3.02 Å, change by between −0.06 and +0.14 Å.", "Formation energy, not settled: 0.38 eV with the Fermi level in mid-gap (4.01 eV at the valence-band top and −4.95 eV at the conduction-band bottom), under the conditions of growth that favour the defect most, with a chemical potential, counted from the element at 0 K, of −4.86 eV for Ba, in equilibrium with O₂ gas at 1000 K and 1 bar and solid LaScO₃ from the Materials Project. Under the conditions that favour it least, it costs 4.86 eV more. Where the energy is below zero, the defect would form until it had moved the Fermi level.", "At a charge of −1 the defect can capture an electron from the conduction-band bottom, which frees 4.35 eV. Its luminescence isn't settled, since its levels aren't, so these numbers are only for information. The atoms then move, by 2.9 amu^½ Å in mass-weighted distance, and give 1.22 eV to phonons, so the emission peaks at 3.13 eV. Of that relaxation, 0.22 eV is the correction for the cell's size, mostly for the ions' polarisation beyond it. The motion and its forces are only those within the cell. By the forces that set off that motion, the phonons' mean energy is 51 meV, and so the Huang–Rhys factor is 24. That makes the band 0.58 eV wide at half its height in the cold, and 0.67 eV at 300 K. The two states' parabolas cross 2.0 eV up, which is the classical barrier to capture without light. Any error in HSE06's gap passes into these energies.", "At a charge of −2 at least one starting structure didn't settle, or rearranged the whole cell, and is left out. At a charge of 0 or above, the vacancy's holes can bond the anions around it in many ways. So further starting structures brought those anions together, or moved one towards the empty site. The most promising new structures, if any, were also relaxed in r²SCAN, and count where it finds them clearly lower. A still lower one isn't ruled out. Much of the conduction-band bottom lies on La, whose 4f levels r²SCAN misplaces, so the defect's levels are less sure than usual.", "These further numbers aren't settled. A state at a charge of +1 isn't counted, since this method can't put a further, loosely held hole on the same footing as the trapped first one. If it is counted, then by r²SCAN's own states, at +2, +1, 0, −1 and −2, without the trapped one, (+2/+1) lies 0.17 eV inside the valence band, and (+1/−2) lies 0.62 eV above the valence-band top."]}, "run_times": {"this_property": ["Our DFT code, r²SCAN single point (48 atoms, 16 k-points): 43 s on 4 vCPUs (Intel Xeon).", "Our DFT code, HSE06 single point with band energies (48 atoms, 16 k-points, bands at 2 k-points): 7.2 min on 32 vCPUs (Intel Xeon).", "Our DFT code, r²SCAN single point with band energies (48 atoms, 36 k-points, bands at 4 k-points): 24 s on 16 vCPUs (Intel Xeon).", "Our DFT code, r²SCAN DFPT Γ-point phonons, permittivity and Born charges with their ground state (48 atoms, 16 k-points, 16-point k-mesh for the field's response in a reduced basis): 25 min on 16 vCPUs (AMD EPYC).", "pydefect, finite-size charge corrections, 41 runs: 2 to 27 s each on 4 vCPUs, summing to 3.1 min.", "Its runs, timed or not, include those on the perfect crystal, and any on an element, but not those behind its hull of competing phases."]}}